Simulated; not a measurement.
{"formula": "Ca2Fe2As2N", "space_group": "C2/m", "property": "electric field gradients and quadrupole couplings", "method": {"name": "r²SCAN", "program": "dft", "known_error": "In our tests on 74 crystals, none a known magnet or with a U, 83 quadrupole couplings lay typically 10% from the measured ones, but small ones can be far off, and in four salts with nearly degenerate d orbitals Fe's Mössbauer splittings were mostly 1.6 to 3 times too large."}, "notes": ["The gradients are for atoms at rest. Vzz is the tensor's principal value of largest size. A coupling is the size of eQVzz/h, for the isotope's tabulated quadrupole moment Q (Stone, IAEA, INDC(NDS)-0833, 2021).", "The gradients are those of the magnetic state, whose order, uneven filling of the orbitals or slight distortion can give a site a gradient or an asymmetry that the structure's symmetry forbids. Where it makes a site's atoms differ, the largest is given. An NQR line leaves out the hyperfine field of that order, which would split it.", "The remaining notes are on the crystal's structure and ground state.", "r²SCAN's large moments can open a gap in a chalcogenide or pnictide of Fe, Co or Ni that is really a metal, as FeSe is, though a real gap may also be over twice as wide.", "r²SCAN can choose the wrong magnetic order, or give one to a crystal that really has none."], "caution": "Some of these results are doubtful; see the notes after them.", "structure": {"cell": {"a": 11.124, "b": 3.803, "c": 6.901, "beta": 121.65}, "sites": [["Ca", "4i", 0.4493, 0, 0.7137], ["Fe", "4i", 0.1835, 0, 0.0662], ["As", "4i", 0.1803, 0, 0.7079], ["N", "2a", 0, 0, 0]], "relaxed_in": "r²SCAN", "starting_structure": "a calculated one from the Alexandria database"}, "values": {"sites": {"Ca": {"Vzz_1e21_V_per_m2": -1.06, "asymmetry": 0.37, "isotope": "43Ca", "quadrupole_coupling_size_MHz": 1.05, "highest_NQR_line_MHz": 0.221}, "Fe": {"Vzz_1e21_V_per_m2": -3.62, "asymmetry": 0.9}, "As": {"Vzz_1e21_V_per_m2": 2.79, "asymmetry": 0.69, "Vzz_axis": "at 15° to its shortest bond (to Fe)", "isotope": "75As", "quadrupole_coupling_size_MHz": 21.0, "highest_NQR_line_MHz": 11.3}, "N": {"Vzz_1e21_V_per_m2": -1.37, "asymmetry": 0.1, "isotope": "14N", "quadrupole_coupling_size_MHz": 0.679, "highest_NQR_line_MHz": 0.526}}}, "ground_state": {"method": "r²SCAN", "program": "dft", "energy_above_hull_meV_per_atom": 0, "magnetic_order": "antiferromagnetic"}, "notes_on_the_results": {"notes": ["By Löwdin's projections, As's p orbital along the axis of Vzz holds 1.35 electrons, and the two across it 1.39 each on average. These counts move charge from anions to cations, so they compare only between sites with like neighbours, and to about 0.03 electron. In our tests an imbalance of under 0.2 electron followed the gradient poorly.", "Where the asymmetry is near 1, Vzz's sign and axis say little.", "The remaining notes are on the crystal's structure and ground state.", "In its magnetic order, a distortion shifts atoms by up to 0.04 Å, which is averaged out in the structure that is given."]}, "run_times": {"this_property": ["r²SCAN single point with electric field gradients (28 atoms, 240 k-points, spin-polarised): 1.8 min on 16 vCPUs (AMD EPYC).", "r²SCAN single point (28 atoms, 240 k-points, spin-polarised): 2.6 min on 16 vCPUs (AMD EPYC).", "Together these used 70 vCPU-minutes."]}}